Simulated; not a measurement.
{"series": "Capture at the (+2/+1) level of interstitial C, in several hosts", "what_changes": "the host", "about": "These values are gathered from the members' own records, and the series may have further members that aren't given here. A pair of members is compared in the methods that have both. The methods disagree on it if two put it in opposite orders, each by more than any stated margin, and it's otherwise too close to tell if one is within that margin. Signs are counted likewise. A percentage is null where the mean size is within the margin. Agreement between methods doesn't show that they're right.", "quantities": [{"quantity": "the level above the valence band, in eV", "methods_and_checks": ["DFT, in supercells of 120 to 224 sites, with the screened hybrid HSE06, r²SCAN with 1/ε∞ of exact exchange (DD-r²SCAN), the middle-range hybrid HISS and plain r²SCAN. Each has its own band edges and its own curves, along the line between the two charges' minima. A small v is a vacancy. HSE06's levels passed their lab check, missing 55 measured ones, mostly in Si, Ge and GaN, by 0.13 eV on average (10% of the gap), while HISS's and r²SCAN's failed it. HSE06's differences within a host missed by 0.14 eV, nearly their own mean size, its only three in oxides were about 0.4 eV too shallow, and no gate oxide or silicon nitride was checked."], "members": [{"member": "C_i in 3C-SiC", "note": "Its own record has further notes.", "HSE06": 1.06, "DD-r²SCAN": 1.13, "HISS": 1.23, "r²SCAN": 0.7}, {"member": "C_i in 4H-SiC", "HSE06": 1.0, "DD-r²SCAN": 1.08, "HISS": 1.17, "r²SCAN": 0.65}, {"member": "C_i in β-Ga₂O₃", "note": "+1 is never the stable charge.", "HSE06": 3.77, "DD-r²SCAN": 4.4, "HISS": 4.4, "r²SCAN": 2.8}, {"member": "C_i in monoclinic ZrO₂", "note": "+1 is never the stable charge.", "HSE06": 3.71, "DD-r²SCAN": 3.99, "HISS": 4.28, "r²SCAN": 2.84}, {"member": "C_i in wurtzite AlN", "note": "Its own record has further notes.", "HSE06": 2.11, "DD-r²SCAN": 2.52, "HISS": 2.53, "r²SCAN": 1.48}, {"member": "C_i in monoclinic HfO₂", "HSE06": 3.57, "DD-r²SCAN": 3.93, "HISS": 4.13, "r²SCAN": 2.7}, {"member": "C_i in β-Si₃N₄", "note": "Its own record has further notes.", "HSE06": 0.92, "DD-r²SCAN": 1.28, "HISS": 1.22}, {"member": "C_i in α-quartz SiO₂", "note": "+1 is never the stable charge. Its own record has further notes. Its +2 is a form that was reached from a neighbouring charge, 1.34 eV (17% of the gap) under the search's, and other members may have such a form uncounted. The search for starts, in HSE06 or r²SCAN, met a state well under its own lowest C_i(+2), at this charge or another, in which the host had rearranged further or another defect had formed. That state wasn't taken as a start. The search for starts, in HSE06 or r²SCAN, met a state well under its own lowest C_i(+1), at this charge or another, in which the host had rearranged further or another defect had formed. That state wasn't taken as a start.", "HSE06": 2.96, "DD-r²SCAN": 4.65, "HISS": 3.7, "r²SCAN": 2.02}, {"member": "C_i in α-Al₂O₃", "note": "+1 is never the stable charge. Its own record has further notes. The search for starts, in HSE06 or r²SCAN, met a state well under its own lowest C_i(+2), at this charge or another, in which the host had rearranged further or another defect had formed. That state wasn't taken as a start.", "HSE06": 4.12, "DD-r²SCAN": 4.99, "HISS": 4.69, "r²SCAN": 3.13}]}, {"quantity": "the mean of the two charges' relaxation energies, in eV", "methods_and_checks": ["DFT, in supercells of 120 to 224 sites, with the screened hybrid HSE06, r²SCAN with 1/ε∞ of exact exchange (DD-r²SCAN), the middle-range hybrid HISS and plain r²SCAN. Each has its own band edges and its own curves, along the line between the two charges' minima. A small v is a vacancy. These missed their lab check: 20 in HSE06, mostly in GaN, were too large by 0.17 eV on average (53% of their mean), as an offset and not a factor, though changes within a host were good to 28%."], "members": [{"member": "C_i in 3C-SiC", "note": "Its own record has further notes.", "DD-r²SCAN": 0.57, "HISS": 0.61, "r²SCAN": 0.48}, {"member": "C_i in 4H-SiC", "HSE06": 0.54, "DD-r²SCAN": 0.53, "r²SCAN": 0.47}, {"member": "C_i in β-Ga₂O₃", "note": "+1 is never the stable charge. HSE06's, DD-r²SCAN's, HISS's and r²SCAN's rest on an extended curve.", "HSE06": 1.48, "DD-r²SCAN": 1.53, "r²SCAN": 1.3}, {"member": "C_i in monoclinic ZrO₂", "note": "+1 is never the stable charge.", "HSE06": 1.44, "DD-r²SCAN": 1.5, "HISS": 1.58, "r²SCAN": 1.31}, {"member": "C_i in wurtzite AlN", "note": "Its own record has further notes.", "HSE06": 1.43, "DD-r²SCAN": 1.51, "HISS": 1.6, "r²SCAN": 1.3}, {"member": "C_i in monoclinic HfO₂", "HSE06": 1.52, "DD-r²SCAN": 1.58, "HISS": 1.63, "r²SCAN": 1.42}, {"member": "C_i in β-Si₃N₄", "note": "Its own record has further notes.", "HSE06": 1.28, "DD-r²SCAN": 1.35, "HISS": 1.4, "r²SCAN": 1.18}, {"member": "C_i in α-quartz SiO₂", "note": "+1 is never the stable charge. Its own record has further notes. Its +2 is a form that was reached from a neighbouring charge, 1.34 eV (17% of the gap) under the search's, and other members may have such a form uncounted.", "HSE06": 3.17, "DD-r²SCAN": 3.51, "HISS": 3.42, "r²SCAN": 2.82}, {"member": "C_i in α-Al₂O₃", "note": "+1 is never the stable charge. Its own record has further notes. HSE06's, DD-r²SCAN's, HISS's and r²SCAN's rest on an extended curve.", "HSE06": 3.49, "DD-r²SCAN": 3.78, "HISS": 3.85, "r²SCAN": 3.3}]}, {"quantity": "the classical barrier to capturing an electron, in eV, where the level is in the gap and the curves give one under 2.5", "methods_and_checks": ["DFT, in supercells of 120 to 224 sites, with the screened hybrid HSE06, r²SCAN with 1/ε∞ of exact exchange (DD-r²SCAN), the middle-range hybrid HISS and plain r²SCAN. Each has its own band edges and its own curves, along the line between the two charges' minima. A small v is a vacancy. These missed their lab check: half of 16 in HSE06 were 0.12 to 2.3 eV where the measured activation energy is under 0.09, so a high one doesn't show that the real capture is slow."], "members": [{"member": "C_i in 3C-SiC", "note": "Its own record has further notes. HSE06's, DD-r²SCAN's, HISS's and r²SCAN's rest on an extended curve."}, {"member": "C_i in 4H-SiC", "note": "HSE06's, HISS's and r²SCAN's rest on an extended curve."}, {"member": "C_i in β-Ga₂O₃", "note": "+1 is never the stable charge. HSE06's, DD-r²SCAN's, HISS's and r²SCAN's rest on an extended curve.", "DD-r²SCAN": 0.02, "HISS": 0.05}, {"member": "C_i in monoclinic ZrO₂", "note": "+1 is never the stable charge. HSE06's and r²SCAN's rest on an extended curve.", "HSE06": 0.04, "HISS": 0.08, "r²SCAN": 0.02}, {"member": "C_i in wurtzite AlN", "note": "Its own record has further notes. HSE06's is not found, as the level stops moving."}, {"member": "C_i in monoclinic HfO₂", "note": "DD-r²SCAN's, HISS's and r²SCAN's rest on an extended curve."}, {"member": "C_i in β-Si₃N₄", "note": "Its own record has further notes. HSE06's is not found, as the level stops moving."}, {"member": "C_i in α-quartz SiO₂", "note": "+1 is never the stable charge. Its own record has further notes. Its +2 is a form that was reached from a neighbouring charge, 1.34 eV (17% of the gap) under the search's, and other members may have such a form uncounted. HSE06's is not found, as the level stops moving."}, {"member": "C_i in α-Al₂O₃", "note": "+1 is never the stable charge. Its own record has further notes. HSE06's, DD-r²SCAN's, HISS's and r²SCAN's rest on an extended curve.", "HSE06": 0.07, "DD-r²SCAN": 0.01, "HISS": 0.04, "r²SCAN": 0.03}]}, {"quantity": "the classical barrier to capturing a hole, in eV, where the level is in the gap and the curves give one under 2.5", "methods_and_checks": ["DFT, in supercells of 120 to 224 sites, with the screened hybrid HSE06, r²SCAN with 1/ε∞ of exact exchange (DD-r²SCAN), the middle-range hybrid HISS and plain r²SCAN. Each has its own band edges and its own curves, along the line between the two charges' minima. A small v is a vacancy. These missed their lab check: half of 16 in HSE06 were 0.12 to 2.3 eV where the measured activation energy is under 0.09, so a high one doesn't show that the real capture is slow."], "members": [{"member": "C_i in 3C-SiC", "note": "Its own record has further notes.", "r²SCAN": 0.03}, {"member": "C_i in 4H-SiC", "r²SCAN": 0.02}, {"member": "C_i in β-Ga₂O₃", "note": "+1 is never the stable charge.", "HSE06": 1.0, "HISS": 1.47}, {"member": "C_i in monoclinic ZrO₂", "note": "+1 is never the stable charge."}, {"member": "C_i in wurtzite AlN", "note": "Its own record has further notes. HSE06's is 0.4 to over 2.5, by where the extension begins."}, {"member": "C_i in monoclinic HfO₂"}, {"member": "C_i in β-Si₃N₄", "note": "Its own record has further notes.", "HSE06": 0.01, "DD-r²SCAN": 0.04, "HISS": 0.02}, {"member": "C_i in α-quartz SiO₂", "note": "+1 is never the stable charge. Its own record has further notes. Its +2 is a form that was reached from a neighbouring charge, 1.34 eV (17% of the gap) under the search's, and other members may have such a form uncounted.", "DD-r²SCAN": 0.0}, {"member": "C_i in α-Al₂O₃", "note": "+1 is never the stable charge. Its own record has further notes. HSE06's is not found, as the level stops moving."}]}]}